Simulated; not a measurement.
{"formula": "CdHf(BO3)2", "space_group": "R-3", "property": "electric field gradients and quadrupole couplings", "method": {"name": "r²SCAN", "program": "dft", "known_error": "In our tests on 74 crystals, 83 quadrupole couplings of various elements lay typically 10% from the measured ones, and within 25% four times in five, though small ones can be far off."}, "notes": ["The gradients are for atoms at rest. Vzz is the tensor's principal value of largest size. A coupling is the size of eQVzz/h, for the isotope's tabulated quadrupole moment Q (Stone, IAEA, INDC(NDS)-0833, 2021).", "Spin–orbit coupling is left out, which can move the gradients at and beside Hf. In our tests it moved some heavy elements' by next to nothing, and Bi's in Bi₂Se₃ by over half.", "The remaining notes are on the crystal's structure and ground state.", "The gap in r²SCAN is typically 20 to 30% too narrow, by our tests."], "values": {"sites": {"Cd": {"Vzz_1e21_V_per_m2": -2.41, "asymmetry": 0.0}, "Hf": {"Vzz_1e21_V_per_m2": -7.67, "asymmetry": 0.0, "isotope": "177Hf", "quadrupole_coupling_size_MHz": 625, "highest_NQR_line_MHz": 134}, "B": {"Vzz_1e21_V_per_m2": 2.74, "asymmetry": 0.0, "Vzz_axis": "along c", "isotope": "11B", "quadrupole_coupling_size_MHz": 2.69, "highest_NQR_line_MHz": 1.35}, "O": {"Vzz_1e21_V_per_m2": -5.98, "asymmetry": 0.76, "isotope": "17O", "quadrupole_coupling_size_MHz": 3.7, "highest_NQR_line_MHz": 1.02}}}, "structure": {"cell": {"a": 4.899, "c": 15.693}, "sites": [["Cd", "3a", 0, 0, 0], ["Hf", "3b", 0, 0, 0.5], ["B", "6c", 0, 0, 0.2455], ["O", "18f", 0.0291, 0.2942, 0.2451]], "relaxed_in": "r²SCAN", "starting_structure": "a guess, made by putting other elements into another crystal's structure, and relaxing or resizing it with learned potentials"}, "ground_state": {"method": "r²SCAN", "program": "dft", "energy_above_hull_meV_per_atom": 0, "magnetic_order": "none"}, "notes_on_the_results": {"notes": ["By Löwdin's projections, B's p orbital along the axis of Vzz holds 0.52 electrons, and the two across it 0.64 each on average. These counts move charge from anions to cations, so they compare only between sites with like neighbours, and to about 0.03 electron. In our tests an imbalance of under 0.2 electron followed the gradient poorly."]}, "run_times": {"this_property": ["r²SCAN single point with electric field gradients (10 atoms, 432 k-points): 19 s on 4 vCPUs (Intel Xeon).", "r²SCAN single point (10 atoms, 432 k-points): 25 s on 4 vCPUs (Intel Xeon).", "Together these used 2.9 vCPU-minutes."]}}